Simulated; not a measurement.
{"reaction": "W(NMe2)6 + H2O → W(NMe2)5(OH) + HNMe2", "what": "Exchange of NMe2 in hexakis(dimethylamido)tungsten with H2O, in the gas", "ligands": {"NMe2": "dimethylamido", "OH": "hydroxo"}, "about": "Each species is calculated as one uncharged molecule in vacuum, in its lowest form found, whatever its form in a real solid, liquid or vapour. Molecules are chosen to fill series, and some have never been made.", "series": ["Exchange of X in WX6 with H2O, in the gas"], "method": {"program": "The DFT code, in Gaussian basis sets, with all electrons and scalar relativity (X2C).", "structures": "Shapes, conformers and spins were searched with the learned potential OrbMol-v2. The lowest few of each spin were then relaxed in PBE0-D3(BJ), which also gave the harmonic vibrations. That used x2c-TZVPPall on C and H, and the energies' basis on other atoms.", "energies": "Single points on those structures, each with a search for lower electronic states, in x2c-TZVPPall (quadruple zeta from K on) with added diffuse functions, and with no counterpoise correction. Open shells are unrestricted, and so is a singlet where that lowers it. Each species has the spin that is lowest in ωB97M-V, which is the main method. ωB97M(2) is a double hybrid.", "thermal_terms": "An ideal gas at 1 bar, of rigid rotors with PBE0-D3(BJ)'s unscaled harmonic vibrations. The entropy of modes under about 100 cm⁻¹ is damped by Grimme's formula. Only one conformer counts, so entropies and free energies of floppy molecules are rough. All the methods share these terms, and the spin–orbit shift.", "charges_and_bond_orders": "Intrinsic charges and spin populations come from the DFT code's own form of intrinsic atomic orbitals, and bond orders are Wiberg–Mayer indices in similar orbitals.", "spin_orbit_coupling": "Its shift is that of self-consistent two-component PBE0, in a triple-zeta basis with spin–orbit core potentials on heavy atoms. A light degenerate radical has its first-order lowering instead, and a free F, Cl or Br atom has its hydride's shift plus that lowering (an atom's from the DFT code's built-in PBE atom)."}, "check_against_measurements": "This reaction counts as unchecked, as the check had too few cases like it. On 30 measured exchange enthalpies (nearly all the mean, per ligand, of replacing all of a centre's halides, methyls or hydrides with HF or water), ωB97M-V is off by a mean of 5 kJ/mol (11%), and passes the marks that were set beforehand.", "check_of_the_search": "Of 139 random reactions that were searched again, with 2.5 times the effort and other random starts, 0 of 263 species and 2 of 32 saddles came out over 4 kJ/mol lower. The largest fall in a barrier was 41 kJ/mol (13%). The reaction enthalpies moved by a mean of 0.1 kJ/mol (0.04%). That leaves out 1 whose repeat hadn't ended.", "products_less_reactants": {"enthalpy_at_298_K_kJ_per_mol": {"ωB97M-V": -23.1, "PBE0-D3(BJ)": -20.2, "r²SCAN-D4": -24.7, "ωB97M(2)": -12.9}, "agreement": "The 4 values agree on its sign. They span 12 kJ/mol, or 51% of ωB97M-V's.", "its_parts_kJ_per_mol": {"ωB97M-V electronic energy": -26.4, "spin–orbit shift": 0.1, "PBE0-D3(BJ) zero-point energy": 6.3, "heating to 298 K": -3.1}, "PBE0-D3(BJ)_entropy_at_298_K_J_per_mol_K": 62, "ωB97M-V_Gibbs_energy_at_1_bar_kJ_per_mol": {"298 K": -41, "500 K": -53, "700 K": -64}, "D3(BJ)_dispersion's_part_of_PBE0's_value_kJ_per_mol": 25.0}, "barrier": {"path": "One step, in the reactant's spin, in which one molecule of the co-reactant binds to the centre, and passes a hydrogen to the leaving ligand's donor atom. No other mechanism was searched, and one may be faster. Any complex of the two reactants isn't calculated here. Where a Lewis acid meets a base such as NH3 or H2O, the barrier from their complex can be higher by 100 kJ/mol or more.", "search": "It's the lowest found in 48 tries with the learned potential OrbMol-v2, refined in PBE0-D3(BJ). It was followed downhill to both sides in PBE0-D3(BJ) too.", "check_against_measurements": "This kind of step is unchecked, as the check had no such case. A check on 9 measured activation energies (of β-hydride elimination from alkyls of B, Al and Ga, and of the decay of SiH4, Si2H6 and GeH4) missed its marks, as only 5 gave a saddle in PBE0. With ωB97M-V added for such saddles, 9 of the same cases give one, and ωB97M-V is off by a mean of 10 kJ/mol (6.3%), and most on Si2H6, whose saddle lies under its products. Its changes between like molecules are 83% off, and too few are clear for a verdict.", "from_the_separate_reactants_to_the_saddle_without_tunnelling": {"enthalpy_at_298_K_kJ_per_mol": {"ωB97M-V": 194.0, "PBE0-D3(BJ)": 195.2, "r²SCAN-D4": 179.9, "ωB97M(2)": 191.6}, "agreement": "The 4 values agree on its sign. They span 15 kJ/mol, or 8% of ωB97M-V's.", "its_parts_kJ_per_mol": {"ωB97M-V electronic energy": 193.1, "spin–orbit shift": -0.1, "PBE0-D3(BJ) zero-point energy": 10.0, "heating to 298 K": -9.0}, "PBE0-D3(BJ)_entropy_at_298_K_J_per_mol_K": -164, "ωB97M-V_Gibbs_energy_at_1_bar_kJ_per_mol": {"298 K": 243, "500 K": 275, "700 K": 307}, "D3(BJ)_dispersion's_part_of_PBE0's_value_kJ_per_mol": -16.1}, "saddle_in_PBE0-D3(BJ)": {"imaginary_wavenumber_cm⁻¹": 347, "breaking": [{"bond": "O–H", "length_Å": 1.265, "order": 0.34}, {"bond": "W–N", "length_Å": 2.349, "order": 0.4}], "forming": [{"bond": "N–H", "length_Å": 1.166, "order": 0.51}, {"bond": "W–O", "length_Å": 2.574, "order": 0.27}], "moving_hydrogen's_intrinsic_charge_e": 0.32, "centre's_intrinsic_charge_e": 1.63, "atoms_Å": "W 0.000 0.000 0.000; C 1.860 2.286 1.623; N 0.953 2.086 0.511; C 0.404 3.354 0.056; H 1.348 2.633 2.529; H 2.613 3.044 1.371; H 2.376 1.359 1.862; H 1.202 3.995 -0.342; H -0.087 3.907 0.859; H -0.324 3.185 -0.736; C -1.535 2.053 1.917; N -1.550 0.935 0.996; C -2.914 0.453 1.010; H -2.033 2.932 1.485; H -2.094 1.807 2.831; H -0.534 2.331 2.216; H -3.143 -0.184 0.167; H -3.147 -0.096 1.936; H -3.612 1.300 0.976; C 0.087 -0.249 3.107; N 0.717 -0.527 1.833; C 1.909 -1.292 2.133; H -0.952 0.028 2.984; H 0.128 -1.139 3.749; H 0.605 0.551 3.653; H 1.652 -2.273 2.562; H 2.533 -1.450 1.265; H 2.512 -0.778 2.895; C -2.194 -1.906 -1.015; N -1.248 -1.541 0.016; C -1.397 -2.471 1.113; H -3.174 -2.140 -0.580; H -2.315 -1.114 -1.744; H -1.870 -2.811 -1.548; H -0.580 -2.382 1.819; H -1.423 -3.502 0.737; H -2.343 -2.304 1.645; C -0.433 0.117 -3.012; N -0.868 0.602 -1.717; C -1.996 1.478 -1.904; H -0.160 0.950 -3.677; H -1.245 -0.424 -3.520; H 0.423 -0.543 -2.909; H -2.853 0.953 -2.353; H -1.740 2.292 -2.598; H -2.308 1.913 -0.960; C 2.742 -1.215 -0.968; N 1.312 -1.383 -0.715; C 1.064 -2.804 -0.833; H 3.144 -0.298 -0.555; H 3.291 -2.068 -0.547; H 2.940 -1.195 -2.044; H 1.411 -3.355 0.054; H 0.014 -3.023 -0.973; H 1.619 -3.206 -1.688; O 1.820 1.078 -1.468; H 1.560 1.743 -0.423; H 1.307 1.493 -2.160"}}, "rates": {"method": "Transition-state theory for this one path, with no tunnelling or recrossing, for a free precursor molecule in 100 Pa of the co-reactant. It's capped where the step or its reverse would outrun the collisions of hard spheres 5 Å across. Where the two bind by over about 90 kJ/mol, most of the precursor can be held as their complex, and reacts more slowly than this. It's the forward rate alone, in the high-pressure limit, so a small molecule at a reactor's pressure can be far slower, and a surface far faster. The rates aren't checked against measurements, and an error of 10 kJ/mol changes one 8-fold at 300 °C. The methods share their entropies, whose error can be tenfold too, and isn't in the spread.", "200 °C": {"log10_of_the_rate_per_s": {"ωB97M-V": -19.9, "PBE0-D3(BJ)": -20.1, "r²SCAN-D4": -18.4, "ωB97M(2)": -19.7}, "spread_across_methods_in_powers_of_ten": 1.7, "in_ωB97M-V": {"set_by": "the saddle", "ΔH_kJ_per_mol": 193, "log10_of_the_prefactor_of_exp(−ΔH/RT)_per_s": 1.4}}, "300 °C": {"log10_of_the_rate_per_s": {"ωB97M-V": -16.1, "PBE0-D3(BJ)": -16.2, "r²SCAN-D4": -14.8, "ωB97M(2)": -15.9}, "spread_across_methods_in_powers_of_ten": 1.4, "in_ωB97M-V": {"set_by": "the saddle", "ΔH_kJ_per_mol": 193, "log10_of_the_prefactor_of_exp(−ΔH/RT)_per_s": 1.5}}, "400 °C": {"log10_of_the_rate_per_s": {"ωB97M-V": -13.4, "PBE0-D3(BJ)": -13.5, "r²SCAN-D4": -12.3, "ωB97M(2)": -13.2}, "spread_across_methods_in_powers_of_ten": 1.2, "in_ωB97M-V": {"set_by": "the saddle", "ΔH_kJ_per_mol": 193, "log10_of_the_prefactor_of_exp(−ΔH/RT)_per_s": 1.6}}}, "species": [{"species": "W(NMe2)6", "name": "hexakis(dimethylamido)tungsten", "formula": "C12H36N6W", "spin": "singlet", "starts_relaxed": {"by the learned potential": 48, "by DFT, until clearly higher": 1}, "in_PBE0-D3(BJ)": {"bonds_to_the_centre": [{"ligand": "NMe2", "count": 6, "distances_Å": {"W–N": 2.021}, "bond_order": 0.86, "relaxed_force_constant_N_per_m": 288, "ligand's_intrinsic_charge_e": -0.27}], "angles_degrees": {"N–W–N": [90, 180]}, "centre's_charge_e": {"intrinsic": 1.62, "Bader": 2.74}, "dipole_moment_D": 0.0, "highest_filled_level_eV": -5.65, "orbital_gap_eV": 4.54, "zero_point_energy_kJ_per_mol": 1299.8, "entropy_at_298_K_J_per_mol_K": 707, "strongest_harmonic_infrared_bands_[cm⁻¹,km/mol]": [[542, 298], [993, 999], [1255, 257], [2971, 1801], [3000, 525]], "atoms_Å": "W 0.000 0.000 0.000; C 1.995 1.965 1.335; N 1.127 1.663 0.220; C 1.211 2.765 -0.712; H 1.747 2.943 1.775; H 3.045 2.030 1.013; H 1.917 1.209 2.109; H 2.255 2.963 -0.996; H 0.833 3.694 -0.259; H 0.641 2.563 -1.612; C -1.520 2.240 1.510; N -1.549 0.926 0.908; C -2.883 0.396 1.069; H -2.248 2.912 1.031; H -1.801 2.190 2.573; H -0.534 2.685 1.434; H -2.971 -0.588 0.621; H -3.157 0.324 2.132; H -3.628 1.059 0.604; C -0.015 -0.487 3.061; N 0.649 -0.673 1.791; C 1.859 -1.426 2.029; H -0.978 -0.006 2.934; H -0.170 -1.451 3.568; H 0.596 0.124 3.743; H 1.631 -2.436 2.402; H 2.450 -1.516 1.124; H 2.475 -0.944 2.802; C -1.952 -1.990 -1.359; N -1.125 -1.664 -0.219; C -1.243 -2.745 0.733; H -2.983 -2.212 -1.049; H -1.974 -1.175 -2.074; H -1.583 -2.893 -1.870; H -0.586 -2.594 1.582; H -0.996 -3.711 0.267; H -2.276 -2.837 1.101; C -0.074 0.355 -3.079; N -0.647 0.675 -1.791; C -1.764 1.565 -2.012; H 0.348 1.250 -3.559; H -0.843 -0.030 -3.765; H 0.709 -0.390 -2.986; H -2.560 1.068 -2.586; H -1.458 2.440 -2.604; H -2.180 1.914 -1.073; C 2.810 -0.327 -1.268; N 1.547 -0.929 -0.910; C 1.585 -2.313 -1.324; H 2.839 0.721 -0.989; H 3.649 -0.844 -0.779; H 2.990 -0.405 -2.350; H 2.424 -2.842 -0.848; H 0.664 -2.826 -1.067; H 1.744 -2.400 -2.409"}}, {"species": "H2O", "name": "water", "formula": "H2O", "smiles": "O", "spin": "singlet"}, {"species": "W(NMe2)5(OH)", "name": "pentakis(dimethylamido)(hydroxo)tungsten", "formula": "C10H31N5OW", "spin": "singlet", "starts_relaxed": {"by the learned potential": 48, "by DFT, until clearly higher": 1}, "in_PBE0-D3(BJ)": {"bonds_to_the_centre": [{"ligand": "NMe2", "count": 3, "distances_Å": {"W–N": 2.01}, "bond_order": 0.87, "relaxed_force_constant_N_per_m": 298, "ligand's_intrinsic_charge_e": -0.26}, {"ligand": "NMe2", "count": 1, "distances_Å": {"W–N": 2.034}, "bond_order": 0.82, "relaxed_force_constant_N_per_m": 271, "ligand's_intrinsic_charge_e": -0.31}, {"ligand": "NMe2", "count": 1, "distances_Å": {"W–N": 1.989}, "bond_order": 0.99, "relaxed_force_constant_N_per_m": 323, "ligand's_intrinsic_charge_e": -0.21}, {"ligand": "OH", "count": 1, "distances_Å": {"W–O": 1.969}, "bond_order": 0.73, "relaxed_force_constant_N_per_m": 277, "ligand's_intrinsic_charge_e": -0.43}], "angles_degrees": {"N–W–N": [90, 91, 92, 176, 177], "N–W–O": [88, 89, 180]}, "centre's_charge_e": {"intrinsic": 1.69, "Bader": 2.81}, "dipole_moment_D": 1.73, "highest_filled_level_eV": -5.63, "orbital_gap_eV": 4.32, "zero_point_energy_kJ_per_mol": 1119.7, "entropy_at_298_K_J_per_mol_K": 686, "strongest_harmonic_infrared_bands_[cm⁻¹,km/mol]": [[550, 291], [997, 697], [2965, 363], [2975, 597], [2982, 282]], "atoms_Å": "W 0.000 0.000 0.000; C -1.340 1.711 -2.190; N -0.137 1.372 -1.463; C 0.944 2.192 -1.958; H -2.193 1.169 -1.793; H -1.542 2.789 -2.124; H -1.231 1.479 -3.260; H 1.086 2.048 -3.039; H 1.878 1.960 -1.456; H 0.726 3.260 -1.815; C -0.994 2.736 1.035; N -0.665 1.358 1.324; C -1.053 1.093 2.690; H -0.652 3.025 0.047; H -0.537 3.409 1.774; H -2.080 2.899 1.090; H -2.139 1.208 2.815; H -0.779 0.088 2.991; H -0.579 1.808 3.378; C 0.860 -2.786 -1.084; N 0.571 -1.399 -1.362; C 0.675 -1.202 -2.789; H 1.861 -3.064 -1.448; H 0.150 -3.452 -1.599; H 0.814 -2.993 -0.020; H 0.460 -0.175 -3.062; H 1.683 -1.457 -3.154; H -0.021 -1.859 -3.332; C 1.098 -1.745 2.297; N -0.013 -1.405 1.439; C -1.138 -2.240 1.795; H 0.853 -1.555 3.353; H 1.339 -2.816 2.224; H 1.985 -1.174 2.041; H -2.026 -1.942 1.245; H -0.922 -3.298 1.587; H -1.349 -2.170 2.872; C 2.364 1.461 1.299; N 1.902 0.459 0.358; C 3.064 -0.139 -0.266; H 2.938 2.241 0.782; H 3.039 1.013 2.041; H 1.528 1.920 1.815; H 2.766 -0.874 -1.007; H 3.701 -0.626 0.484; H 3.682 0.628 -0.751; O -1.878 -0.464 -0.363; H -1.977 -1.152 -1.023"}}, {"species": "HNMe2", "name": "dimethylamine", "formula": "C2H7N", "smiles": "CNC", "spin": "singlet"}], "run_times": ["search over shapes, conformers and spins, with the learned potential OrbMol-v2, 4 runs (3 to 55 atoms): 13 to 1,443 s each on 4 vCPUs (AMD EPYC).", "PBE0-D3(BJ) relaxations and vibrations, in the DFT code, 2 runs (48 to 55 atoms): 915 to 962 s each on 32 vCPUs (AMD EPYC).", "single points in four functionals, with PBE0's charges and bond orders, in the DFT code, 3 runs (48 to 58 atoms): 401 to 624 s each on 32 vCPUs (AMD EPYC).", "PBE0-D3(BJ) relaxations and vibrations, in the DFT code, 2 runs (3 to 10 atoms): 7 to 17 s each on 4 vCPUs (AMD EPYC).", "single points in four functionals, with PBE0's charges and bond orders, in the DFT code, 2 runs (3 to 10 atoms): 13 to 28 s each on 4 vCPUs (AMD EPYC).", "PBE0 single points without and with spin–orbit coupling, in the DFT code, 3 runs (48 to 58 atoms): 57 to 97 s each on 16 vCPUs (AMD EPYC).", "PBE0 single points without and with spin–orbit coupling, in the DFT code, 2 runs (3 to 10 atoms): 3 to 4 s each on 4 vCPUs (AMD EPYC).", "search for the saddle point, with the learned potential OrbMol-v2 (58 atoms): 5,531 s on 4 vCPUs (AMD EPYC).", "PBE0-D3(BJ) saddle search and vibrations, in the DFT code (58 atoms): 3,074 s on 32 vCPUs (AMD EPYC)."]}